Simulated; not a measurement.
{"formula": "Ba4Nb3O12", "space_group": "P6_3mc", "property": "band gap", "method": {"name": "HSE06, without phonons or spin–orbit coupling", "program": "dft", "known_error": "In our tests HSE06 and r²SCAN disagreed on which magnets are half-metals, as on Co₂MnSi and Co₂FeSi, and we have no test of one spin's gap against measurement."}, "notes": ["HSE06 exaggerates a metal's splitting of the spins, and can make a half-metal of one that really has no such gap, or no moments.", "The calculation keeps the crystal's symmetry, so it could miss a gap that needs orbitals or charges to order, or atoms to pair.", "The remaining notes are on the crystal's structure and ground state.", "Without a U, r²SCAN can turn an insulating oxide or halide with moments into a metal.", "r²SCAN can give a metal moments that are too large, or that the real one lacks, and can choose the wrong order."], "caution": "The crystal's structure or ground state is in some doubt; see the notes after the results.", "structure": {"cell": {"a": 5.837, "c": 19.18}, "sites": [["Ba", "2a", 0, 0, 0], ["Ba", "2b", "1/3", "2/3", 0.137], ["Ba", "2b", "1/3", "2/3", 0.362], ["Ba", "2b", "1/3", "2/3", 0.7364], ["Nb", "2a", 0, 0, 0.295], ["Nb", "2b", "1/3", "2/3", 0.5569], ["Nb", "2b", "1/3", "2/3", 0.9284], ["O", "6c", 0.1632, 0.8368, 0.2509], ["O", "6c", 0.1701, 0.8299, 0.8689], ["O", "6c", 0.1765, 0.8235, 0.6073], ["O", "6c", 0.4974, 0.5026, 0.9859]], "relaxed_in": "r²SCAN", "starting_structure": "a calculated one from the Materials Project"}, "values": {"band_gap_eV": 0.0, "gap_of_one_spin_eV": 4.65, "sizes_of_the_largest_moments_within_atomic_spheres_μB": {"O": 0.12}}, "ground_state": {"method": "r²SCAN", "program": "dft", "energy_above_hull_meV_per_atom": 84, "band_gap_eV": 0.0, "magnetic_order": "ferromagnetic", "kind_of_order_is_decided_in_this_method": false}, "notes_on_the_results": {"notes": ["It is a half-metal in HSE06: the majority spin has a gap of 4.65 eV, with the Fermi level about 0.4 eV above the gap's lower edge.", "In r²SCAN it is a half-metal too.", "The remaining notes are on the crystal's structure and ground state.", "The magnetic order is undecided, since a rougher run with opposed spins, which are slight within the atomic spheres, ended near or below parallel spins and wasn't followed up.", "The ground state's Fermi level lies about 0.2 eV below a gap of about 3.3 eV, with 2 holes between them for every 38 atoms."]}, "run_times": {"this_property": ["HSE06 single point with band energies (38 atoms, 50 k-points, bands at 5 k-points, spin-polarised): 13 min on 32 vCPUs (AMD EPYC).", "PBEsol+U single point (38 atoms, 9 k-points, spin-polarised): 31 s on 4 vCPUs (Intel Xeon Platinum 8175M).", "HSE06 single point (38 atoms, 50 k-points, spin-polarised): 6.2 min on 32 vCPUs (Intel Xeon).", "Together these used 10 vCPU-hours."]}}